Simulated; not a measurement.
{"formula": "Ca2AgAu2", "space_group": "P4/mbm", "property": "plasma frequency and Fermi velocity", "method": {"name": "r²SCAN", "program": "The DFT code and BoltzTraP2 26.3.1", "known_error": "In our tests on 28 metals, its plasma frequencies missed the measured ones by 13% in the median and were mostly too high, most of all in the magnets Fe and FeSn, at 1.7 and 2.6 times the measured."}, "notes": ["BoltzTraP2 interpolated the bands from 1485 irreducible k-points. The sums over the Fermi surface are at 300 K, without spin–orbit coupling. The plasma frequency is Drude's, unscreened. All electrons are taken to have one mean free path λ, which isn't calculated. Correlations that make electrons heavier are left out."], "structure": {"cell": {"a": 7.718, "c": 3.968}, "sites": [["Ca", "4g", 0.1721, 0.6721, 0], ["Ag", "2b", 0, 0, 0.5], ["Au", "4h", 0.3705, 0.8705, 0.5]], "relaxed_in": "r²SCAN", "starting_structure": "a calculated one from the Alexandria database"}, "values": {"plasma_frequency_eV": 4.39, "rms_fermi_velocity_1e5_m_per_s": 7.34, "resistivity_times_mean_free_path_1e-16_ohm_m2": 20.1, "lowest_plasma_frequency_eV": 4.21, "highest_plasma_frequency_eV": 4.73, "resistivity_times_mean_free_path_along_best_axis_1e-16_ohm_m2": 17.8, "resistivity_times_mean_free_path_along_worst_axis_1e-16_ohm_m2": 21.5}, "ground_state": {"method": "r²SCAN", "program": "dft", "energy_above_hull_meV_per_atom": 22, "magnetic_order": "none"}, "notes_on_the_results": {"notes": ["The plasma frequency is 4.21 eV in the ab plane and 4.73 along c, with a root mean square of 4.39. On their own k-mesh, these sums have 0.32 states per eV and atom at the Fermi level.", "The resistivity times λ is 21.5 × 10⁻¹⁶ Ω m² in the ab plane and 17.8 along c, with a harmonic mean of 20.1."]}, "run_times": {"this_property": ["r²SCAN single point with band energies (10 atoms, 180 k-points, bands at 42 k-points): 15 s on 4 vCPUs (Intel Xeon).", "r²SCAN single point with band energies, 9 runs (10 atoms, 180 k-points): from 7 s (bands at 100 k-points) to 19 s (bands at 742 k-points) on 16 vCPUs, summing to 2.0 min.", "BoltzTraP2, band interpolation and Boltzmann transport, 5 runs (10 atoms, 6 bands): from 12 s (236 irreducible k-points) to 30 s (1,485 irreducible k-points) on 4 vCPUs (AMD EPYC), summing to 82 s.", "Together these used 39 vCPU-minutes."]}}